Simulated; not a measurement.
{"formula": "Na3As", "space_group": "P6_3/mmc", "property": "electric field gradients and quadrupole couplings", "method": {"name": "r²SCAN", "program": "dft", "known_error": "In our tests on 74 crystals, 83 quadrupole couplings of various elements lay typically 10% from the measured ones, and within 25% four times in five, though small ones can be far off."}, "notes": ["The gradients are for atoms at rest. Vzz is the tensor's principal value of largest size. A coupling is the size of eQVzz/h, for the isotope's tabulated quadrupole moment Q (Stone, IAEA, INDC(NDS)-0833, 2021). A site's number counts its element's sites in the structure's order."], "values": {"sites": {"Na1": {"Vzz_1e21_V_per_m2": 2.16, "asymmetry": 0.0, "isotope": "23Na", "quadrupole_coupling_size_MHz": 5.44, "highest_NQR_line_MHz": 2.72}, "Na2": {"Vzz_1e21_V_per_m2": -0.75, "asymmetry": 0.0, "isotope": "23Na", "quadrupole_coupling_size_MHz": 1.89, "highest_NQR_line_MHz": 0.944}, "As": {"Vzz_1e21_V_per_m2": 2.04, "asymmetry": 0.0, "Vzz_axis": "along c (towards a neighbouring Na)", "isotope": "75As", "quadrupole_coupling_size_MHz": 15.3, "highest_NQR_line_MHz": 7.66}}}, "structure": {"cell": {"a": 5.04, "c": 8.976}, "sites": [["Na", "2b", 0, 0, 0.25], ["Na", "4f", "1/3", "2/3", 0.5808], ["As", "2c", "1/3", "2/3", 0.25]], "relaxed_in": "r²SCAN", "starting_structure": "a calculated one from the Materials Project"}, "ground_state": {"method": "r²SCAN", "program": "dft", "energy_above_hull_meV_per_atom": 0, "magnetic_order": "none"}, "notes_on_the_results": {"notes": ["By Löwdin's projections, As's p orbital along the axis of Vzz holds 1.58 electrons, and the two across it 1.61 each on average. These counts move charge from anions to cations, so they compare only between sites with like neighbours, and to about 0.03 electron. In our tests an imbalance of under 0.2 electron followed the gradient poorly.", "The remaining notes are on the crystal's structure and ground state.", "At its size, the gap in r²SCAN is typically 20 to 40% too narrow, by our tests, and can be under half the real one."]}, "run_times": {"this_property": ["r²SCAN single point with electric field gradients (8 atoms, 320 k-points): 6 s on 4 vCPUs (AMD EPYC).", "r²SCAN single point (8 atoms, 320 k-points): 9 s on 4 vCPUs (AMD EPYC).", "Together these used 60 vCPU-seconds."]}}